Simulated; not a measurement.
{"material": "amorphous GeO₂", "defect": "Cl in place of O", "method": "These results are calculated by density functional theory, in the hybrid HSE06 unless a key names another functional. The film is modelled by 6 periodic cells, with no surface, which were chosen from 11 for a low energy and a wide gap. First the learned potential PET-MAD-S 1.6 quenched them from the melt at about 60 K/ps, with springs to keep hot anions from pairing. r²SCAN then aged each by keeping whichever of over 100 local disturbances lowered it, and r²SCAN+rVV10 relaxed it to zero stress. Plain r²SCAN then relaxed its atoms once more. Each site is a random O atom of a cell. The film only relaxes about the defect, and isn't melted or annealed with it, so an impurity that was there during growth may be bonded otherwise. Our plane-wave PAW DFT code relaxed each charge at fixed volume and spin, first in r²SCAN (500 eV) from distorted starts and from the neighbouring charges' structures, and then in HSE06 (450 eV) from the best of those, at the k-point (¼, ¼, ¼), with Γ too for the band edges. Spin–orbit coupling and zero-point motion are left out. Charged cells have Kumagai and Oba's correction, and vertical levels that of Gake et al., both in our own code, with the film's dielectric constants from perturbation theory in r²SCAN, at Γ in one to three of its cells.", "known_error": "In our tests, mostly on vacancies, H and main-group guests in oxides and nitrides, a site's thermodynamic level in HSE06 moved by 0.05 eV in VASP at the same structures (root mean square), by 0.2 in a cell four times as large, and by 0.2 with 60% more starts, which moved a mean of six sites by 0.1. Most hardly moved, and a few by 1 eV or more. Those starts moved HSE06's vertical levels by 0.4 eV, and formation energies in both HSE06 and r²SCAN by 0.2, apart from two sites in Si₃N₄. Where we compared them, HSE06's gaps of such cells lay from about 1.5 eV under measured ones (SiO₂ and AlN) to about 1 over (Nb₂O₅), so whether a level near an edge is in a real film's gap isn't settled.", "check_against_measurements": "In HSE06, eleven vertical levels in amorphous oxides were 0.9 eV from measured absorption, photoemission and detrapping energies (root mean square), which misses our bar of 0.6, though an absorption also has the attraction that these leave out. The error in a change was 1.2 eV, against 2.1 for predicting none. HSE06's thermodynamic levels in two silicate glasses failed against redox potentials in melts: under 80% of pairs were in order, and changes were worse than predicting none. A melt compensates each charge and these cells don't, and the errors follow the defect's charge, by about 1 eV for each unit.", "warnings": [], "definitions": "A level is the Fermi level at which two relaxed charges are equal in energy, whatever barrier lies between them. A vertical level keeps the atoms of its first charge, and has no attraction between electron and hole. Each method's edges are its own highest filled and lowest empty levels of the same cell with nothing added. They can be tail states, and they and the film's own traps can lie on the miscoordinated atoms that a fast quench leaves. U is the level at which a charge gains an electron less that at which it loses one. It is given only at sites where every carrier is on or beside the defect, so its mean needn't be the difference of the mean levels. A carrier counts as spread if under about half of it lies in a sphere of 15 atoms' volume. So small a cell can't hold a shallow, hydrogen-like state. A state with no unpaired electron is spin-restricted. Each method has its own state of each charge, which is the lowest that it found, except that one with a spread carrier has to be 0.7 eV lower to count, and one with a carrier trapped elsewhere 0.5 eV. Charges that weren't tried can be lower, as the film itself can trap further carriers. A bond is any contact within 0.45 Å of the covalent radii's sum that no third atom bridges at over 80°. Formation energies have the Fermi level at the method's own valence edge, and exchange atoms with Cl₂ molecules and O₂ molecules. They leave out what the glass itself gained, where undoing the defect shows a gain. An atom's spin or share is that in its Voronoi cell.", "charges_tried": ["+1", "0", "−1"], "site": "3 of 6", "place_angstrom": [6.76, 9.13, 3.55], "bonds_of_the_O_that_was_there_in_r2scan": "Ge at 1.71, Ge at 1.73 Å", "the_host_cells_atoms_by_number_of_bonds_in_r2scan": {"Ge": {"4": 36}, "O": {"2": 72}}, "structure_before_relaxing_made_from_the_r2scan_host": {"lattice_angstrom": [[11.871, 0.337, -0.143], [0.337, 11.503, -0.163], [-0.143, -0.163, 11.832]], "positions_angstrom": {"Ge1": [6.49, 5.72, 2.57], "Ge2": [10.63, 5.95, 10.09], "Ge3": [8.64, 4.11, 6.23], "Ge4": [8.66, 0.97, 2.35], "Ge5": [1.53, 6.76, 9.7], "Ge6": [4.38, 7.47, 6.93], "Ge7": [0.75, 2.35, 8.6], "Ge8": [7.07, 1.89, 9.2], "Ge9": [2.0, 2.02, 1.75], "Ge10": [11.28, 3.76, 1.53], "Ge11": [10.43, 9.79, 6.23], "Ge12": [10.94, 9.11, 3.03], "Ge13": [4.74, 0.14, 9.96], "Ge14": [5.95, 2.52, 6.36], "Ge15": [2.96, 2.74, 10.77], "Ge16": [10.2, 1.43, 7.1], "Ge17": [7.87, 9.61, 2.32], "Ge18": [10.35, 2.69, 4.35], "Ge19": [2.46, -0.08, 8.07], "Ge20": [8.98, 5.79, 0.71], "Ge21": [9.36, 3.16, 10.89], "Ge22": [9.09, 7.11, 7.65], "Ge23": [11.99, 11.28, 1.02], "Ge24": [6.32, 7.17, 9.45], "Ge25": [1.17, 9.81, 10.39], "Ge26": [5.7, 9.36, 11.66], "Ge27": [5.48, 4.32, 10.56], "Ge28": [6.53, 2.87, 1.51], "Ge29": [1.08, 4.96, 7.02], "Ge30": [4.41, 2.28, 3.77], "Ge31": [5.75, 7.99, 4.33], "Ge32": [1.73, 9.08, 6.42], "Ge33": [0.99, 6.77, 4.46], "Ge34": [3.48, 6.62, 2.73], "Ge35": [3.84, 4.47, 5.81], "Ge36": [3.2, 8.12, 0.17], "O37": [11.49, 7.48, 3.33], "O38": [11.06, 1.67, 5.58], "O39": [2.1, 1.61, 7.77], "O40": [5.52, 8.43, 6.01], "O41": [2.46, 7.19, 1.43], "O42": [9.08, 2.77, 7.31], "O43": [4.82, 8.44, 0.72], "O44": [2.28, 10.72, 6.39], "O45": [10.09, 0.27, 1.73], "O46": [4.38, 3.99, 4.21], "O47": [9.88, 4.24, 5.01], "O48": [7.93, 7.46, 8.9], "O49": [0.08, 3.75, 7.76], "O50": [7.67, 6.58, 1.54], "O51": [3.05, 7.05, 10.5], "O52": [8.33, 4.36, -0.11], "O53": [6.54, 6.42, 4.16], "O54": [0.44, 5.8, 10.69], "O55": [4.79, 3.66, 7.03], "O56": [0.74, 8.33, 9.57], "O57": [7.11, 3.57, 5.57], "O58": [8.68, 1.9, 9.9], "O59": [10.59, 2.71, 0.29], "O60": [4.82, 10.84, 11.33], "O61": [4.43, 10.92, 8.32], "O62": [7.86, 1.84, 1.06], "O63": [2.23, 5.81, 3.68], "O64": [4.19, 7.98, 3.56], "O65": [1.06, 0.57, 1.58], "O66": [0.29, 6.03, 5.89], "O67": [5.19, 6.67, 8.23], "O68": [9.32, 8.48, 6.59], "O69": [6.66, 1.46, 7.54], "O70": [6.44, 0.49, 10.02], "O71": [2.78, 1.84, 3.31], "O72": [0.3, 9.51, 2.17], "O73": [10.33, 5.21, 1.71], "O74": [7.35, 9.62, 0.65], "O75": [1.84, 11.0, 9.33], "O76": [2.95, 8.32, 7.47], "O77": [11.46, 2.91, 3.05], "O78": [10.56, 6.72, 8.52], "O79": [6.13, 5.95, 10.69], "O80": [3.72, 4.3, 10.41], "O81": [9.85, 11.31, 6.92], "O82": [3.98, 1.7, 9.82], "O83": [1.92, 5.91, 8.23], "O84": [11.67, 10.81, 11.13], "O85": [1.7, 8.34, 4.85], "O86": [10.59, 10.02, 4.5], "O87": [3.21, 2.17, 0.51], "O88": [3.9, 6.21, 5.83], "O89": [6.46, 3.53, 9.34], "O90": [1.13, 3.53, 1.41], "O91": [9.57, 6.65, 11.31], "O92": [7.99, 11.25, 2.85], "O93": [11.98, 9.39, 6.93], "O94": [5.69, 3.48, 0.15], "O95": [11.3, 1.53, 8.46], "O96": [8.88, 1.99, 3.73], "O97": [5.07, 1.51, 5.2], "O98": [4.82, 5.72, 2.0], "O99": [5.89, 8.75, 10.04], "O100": [9.41, 8.8, 2.23], "O101": [2.19, 4.01, 6.08], "O102": [1.3, 2.78, 10.2], "O103": [5.44, 1.89, 2.43], "O104": [2.25, 9.48, 11.74], "O105": [10.28, 4.25, 9.87], "O106": [7.13, 4.12, 2.59], "O107": [8.41, 5.7, 6.88], "Cl108": [6.76, 9.13, 3.55]}}, "gap_in_hse06_ev": 5.15, "gap_in_r2scan_ev": 3.84, "levels": [{"charges": "+1/0", "above_valence_edge_in_hse06_ev": 3.86, "below_conduction_edge_in_hse06_ev": 1.29, "above_valence_edge_in_r2scan_ev": 2.86, "notes_on_hse06": ["Here a carrier lies mainly on the film's atoms beyond the defect's first neighbours at charge 0, in a trap that the film has anyway or that the defect made."]}, {"charges": "0/−1", "above_valence_edge_in_hse06_ev": 3.8, "below_conduction_edge_in_hse06_ev": 1.35, "above_valence_edge_in_r2scan_ev": 2.87, "notes_on_hse06": ["Here a carrier lies mainly on the film's atoms beyond the defect's first neighbours at charge 0 and −1, in a trap that the film has anyway or that the defect made."]}, {"charges": "+1/−1", "above_valence_edge_in_hse06_ev": 3.83, "below_conduction_edge_in_hse06_ev": 1.32, "above_valence_edge_in_r2scan_ev": 2.87, "notes_on_hse06": ["Here a carrier lies mainly on the film's atoms beyond the defect's first neighbours at charge −1, in a trap that the film has anyway or that the defect made."]}], "states_in_hse06": [{"charge": "+1", "unpaired_electrons": 0, "lowest_of_the_charges_tried_at_fermi_levels": "below 3.83 eV", "formation_energy_in_hse06_ev": -1.22, "formation_energy_in_r2scan_ev": -0.42, "correction_included_in_hse06_ev": 0.33, "bonds_of_the_added_Cl": "Ge at 2.08 Å", "other_minima": [{"uncorrected_energy_over_this_in_hse06_ev": 0.81, "unpaired_electrons": 0}], "unpaired_electrons_tried_in_either_method": [0], "starts": {"HSE06": 2, "r²SCAN": 10}, "largest_force_ev_per_angstrom": 0.039, "relaxed_positions_of_atoms_that_moved_over_0.15_angstrom": {"Ge1": [6.58, 6.03, 2.61], "Ge3": [8.76, 4.07, 6.06], "Ge4": [8.56, 0.97, 2.21], "Ge5": [1.69, 6.58, 9.79], "Ge6": [4.27, 7.28, 6.96], "Ge8": [7.02, 2.08, 9.11], "Ge9": [1.82, 2.07, 2.01], "Ge10": [10.9, 3.51, 1.65], "Ge13": [4.63, 0.22, 10.21], "Ge15": [2.73, 2.74, 10.97], "Ge17": [8.86, 9.96, 1.07], "Ge18": [9.98, 2.09, 4.32], "Ge21": [9.34, 3.27, 10.74], "Ge22": [9.19, 6.97, 7.59], "Ge24": [6.27, 6.87, 9.25], "Ge25": [1.39, 9.65, 10.36], "Ge26": [6.18, 9.14, 11.24], "Ge28": [6.52, 3.11, 1.57], "Ge31": [5.9, 8.29, 4.64], "Ge34": [3.62, 7.04, 2.86], "Ge35": [3.78, 4.39, 5.69], "Ge36": [3.62, 8.17, 0.08], "O38": [11.01, 1.39, 5.52], "O39": [2.15, 1.67, 7.97], "O40": [5.59, 8.24, 6.35], "O41": [2.77, 7.79, 1.54], "O42": [9.14, 2.73, 7.15], "O43": [5.32, 8.33, 0.46], "O45": [9.77, -0.08, 1.18], "O46": [4.25, 3.87, 4.09], "O47": [9.73, 3.77, 4.62], "O48": [7.85, 6.61, 8.63], "O50": [7.73, 6.7, 1.46], "O51": [3.16, 6.76, 10.71], "O53": [6.81, 6.88, 4.12], "O54": [0.52, 5.66, 10.7], "O55": [4.69, 3.54, 6.9], "O56": [0.96, 8.15, 9.61], "O57": [7.1, 3.76, 5.68], "O59": [10.68, 2.84, 0.05], "O60": [5.41, 10.67, 11.34], "O61": [4.42, 11.1, 8.5], "O62": [7.99, 2.24, 1.19], "O63": [2.34, 6.08, 3.59], "O64": [4.37, 8.31, 3.8], "O65": [0.9, 0.72, 1.34], "O66": [0.41, 6.13, 5.94], "O67": [4.94, 6.36, 8.26], "O68": [9.23, 8.52, 6.8], "O70": [6.11, 1.1, 10.19], "O71": [2.86, 1.52, 3.29], "O72": [0.28, 9.93, 2.56], "O73": [10.09, 5.02, 1.87], "O74": [8.05, 9.27, -0.28], "O75": [1.61, 10.86, 9.16], "O77": [10.36, 2.05, 2.58], "O78": [10.59, 6.88, 8.62], "O79": [5.98, 5.93, 10.69], "O80": [3.71, 3.95, 10.19], "O82": [3.25, 1.11, 10.74], "O83": [2.03, 5.76, 8.28], "O84": [11.91, 10.35, 11.28], "O86": [10.4, 9.89, 4.59], "O87": [2.73, 3.01, 0.87], "O89": [6.44, 3.72, 9.25], "O90": [0.61, 3.26, 2.49], "O91": [9.77, 6.61, 11.44], "O92": [7.8, 11.1, 1.82], "O94": [5.62, 3.62, 0.21], "O96": [8.55, 1.12, 3.97], "O97": [5.26, 1.47, 5.09], "O98": [4.89, 6.05, 2.17], "O99": [6.08, 8.56, 9.61], "O100": [9.72, 8.82, 2.0], "O102": [1.13, 2.86, 10.27], "O104": [2.84, 9.52, 11.31], "O105": [10.19, 4.36, 9.69], "O106": [7.04, 4.36, 2.68], "O107": [9.17, 5.7, 6.41], "Cl108": [6.97, 10.06, 4.4]}}, {"charge": "0", "unpaired_electrons": 1, "carriers": "some trapped elsewhere in the film", "formation_energy_in_hse06_ev": 2.65, "formation_energy_in_r2scan_ev": 2.43, "bonds_of_the_added_Cl": "Ge at 2.09 Å", "atoms_with_most_spin": [{"atom": "Ge1", "spin": 0.58, "from_the_added_atom_angstrom": 5.4, "bonds": "O at 1.76, O at 1.80, O at 1.81 Å"}, {"atom": "O98", "spin": 0.14, "from_the_added_atom_angstrom": 5.3, "bonds": "Ge at 1.75, Ge at 1.80 Å"}], "other_minima": [{"uncorrected_energy_over_this_in_hse06_ev": 0.8, "unpaired_electrons": 1}], "unpaired_electrons_tried_in_either_method": [1], "starts": {"HSE06": 2, "r²SCAN": 18}, "largest_force_ev_per_angstrom": 0.024, "relaxed_positions_of_atoms_that_moved_over_0.15_angstrom": {"Ge1": [6.57, 5.85, 2.63], "Ge4": [8.56, 0.83, 2.45], "Ge6": [4.4, 7.64, 6.78], "Ge17": [7.87, 9.44, 2.26], "Ge31": [5.28, 8.93, 4.08], "O40": [5.35, 8.76, 5.81], "O41": [2.51, 7.05, 1.32], "O48": [8.0, 7.3, 8.97], "O53": [6.83, 8.54, 3.35], "O55": [4.85, 3.8, 7.08], "O62": [7.81, 1.79, 1.2], "O64": [4.08, 7.83, 3.55], "O67": [5.37, 6.87, 7.97], "O77": [11.31, 2.75, 2.97], "O79": [6.02, 5.95, 10.59], "O92": [7.9, 11.05, 2.9], "O96": [8.81, 1.77, 3.88], "O97": [5.02, 1.64, 5.28], "O103": [5.42, 2.03, 2.52], "O106": [7.25, 4.22, 2.53], "O107": [8.51, 5.75, 6.75], "Cl108": [4.54, 10.77, 3.38]}}, {"charge": "−1", "unpaired_electrons": 0, "carriers": "some trapped elsewhere in the film", "lowest_of_the_charges_tried_at_fermi_levels": "above 3.83 eV", "formation_energy_in_hse06_ev": 6.45, "formation_energy_in_r2scan_ev": 5.31, "correction_included_in_hse06_ev": 0.42, "bonds_of_the_added_Cl": "Ge at 2.11 Å", "trapped_pairs": [{"what": "a pair of electrons", "mainly_on": [{"atom": "Ge1", "share": 0.5, "from_the_added_atom_angstrom": 5.4, "bonds": "O at 1.84, O at 1.96, O at 1.98 Å"}, {"atom": "O98", "share": 0.15, "from_the_added_atom_angstrom": 5.4, "bonds": "Ge at 1.72, Ge at 1.98 Å"}]}], "unpaired_electrons_tried_in_either_method": [0, 2], "starts": {"HSE06": 2, "r²SCAN": 23}, "largest_force_ev_per_angstrom": 0.02, "relaxed_positions_of_atoms_that_moved_over_0.15_angstrom": {"Ge1": [6.63, 5.83, 2.98], "Ge4": [8.55, 0.85, 2.41], "Ge6": [4.38, 7.61, 6.79], "Ge17": [7.88, 9.43, 2.24], "Ge31": [5.25, 8.88, 4.06], "Ge34": [3.55, 6.37, 2.63], "O40": [5.31, 8.72, 5.81], "O41": [2.52, 7.0, 1.33], "O53": [6.85, 8.65, 3.41], "O64": [4.07, 7.77, 3.52], "O67": [5.37, 6.84, 7.98], "O77": [11.33, 2.77, 2.98], "O92": [7.92, 11.06, 2.85], "O96": [8.81, 1.77, 3.86], "O98": [4.92, 5.53, 2.03], "O103": [5.45, 2.04, 2.49], "O106": [7.34, 4.2, 2.48], "Cl108": [4.43, 10.72, 3.43]}}]}